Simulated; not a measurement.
{"formula": "Ag5Ga4", "space_group": "Immm", "property": "relaxed structure and formation energy", "method": {"name": "r²SCAN", "program": "dft", "known_error": "On alloys and other crystals with few anions or none in our tests, it missed measured formation enthalpies by 0.05 eV per atom and volumes by 1.5% on average. Its competing phases and elements may have used any of our builds. Put on one zero, their energies agreed within 0.13 meV per atom in nine of ten, but about one magnetic run in fifty ended in another state."}, "notes": ["The hull is built from a list of measured and predicted phases of these elements, in the same method. Most of those were relaxed by a learned potential and then loosely by DFT, which in a few left the potential's cell as it was.", "In our tests the cohesive energies of 22 transition metals missed by 0.4 eV per atom on average, and a compound carries its elements' errors in proportion.", "The states at the Fermi level are averaged over about 0.1 eV.", "A label such as Ag1 counts that element's sites, in the structure's order.", "The formation energy is relative to fcc Ag and α-Ga."], "caution": "Some of these results are doubtful; see the notes after them.", "values": {"formation_energy_eV_per_atom": 0.048, "energy_above_hull_meV_per_atom": 59, "cohesive_energy_eV_per_atom": 2.81, "band_gap_eV": 0.0, "states_at_fermi_level_per_eV_per_atom": 0.3, "unenhanced_sommerfeld_coefficient_mJ_per_K2_per_mol_of_atoms": 0.72, "density_g_per_cm3": 8.87, "volume_Å3_per_atom": 17.02, "magnetic_order": "none", "dimensions_of_bonding": 3, "is_polar": false, "nearest_neighbours_Å": {"Ag–Ga": 2.83, "Ag–Ag": 2.85}, "neighbours": {"Ag1": "4 Ag (2 at 2.87 and 2 at 2.92 Å) and 8 Ga at 2.90 Å [cuboctahedron]", "Ag2": "8 Ag at 2.85 to 2.96 Å and 4 Ga at 2.86 Å [cuboctahedron]", "Ag3": "6 Ga (2 at 2.83 and 4 at 2.84 Å) and 6 Ag (2 at 2.92 and 4 at 2.96 Å) [cuboctahedron]", "Ga": "7 Ag at 2.83 to 2.90 Å and 5 Ga (2 at 2.86, 2 at 2.92 and 1 at 2.94 Å) [cuboctahedron]"}, "lowest_mixture_of_other_formulas": [{"formula": "Ag3Ga", "space_group": "R3", "share_of_atoms": 0.741, "formation_energy_eV_per_atom": -0.014, "structure_is_by_analogy": true}, {"formula": "Ga", "share_of_atoms": 0.259}], "energy_above_that_mixture_meV_per_atom": 59}, "structure": {"cell": {"a": 2.918, "b": 8.586, "c": 12.228}, "sites": [["Ag", "2a", 0, 0, 0], ["Ag", "4g", 0, 0.3339, 0], ["Ag", "4i", 0, 0, 0.325], ["Ga", "8l", 0, 0.3288, 0.3343]], "relaxed_in": "r²SCAN", "before_relaxation": {"source": "a calculated one from the Alexandria database", "space_group": "Immm", "cell": {"a": 3.388, "b": 8.751, "c": 10.861}, "sites": [["Ag", "2a", 0, 0, 0], ["Ag", "4g", 0, 0.3369, 0], ["Ag", "4i", 0, 0, 0.3176], ["Ga", "8l", 0, 0.326, 0.34]]}}, "notes_on_the_results": {"notes": ["DFT reaches this structure both by itself and after a learned potential has taken the relaxation's first steps. No distortion of lower symmetry was looked for, except any that an order of spins or orbitals brings, so the crystal may be unstable against one.", "The crystal's relaxation moved far from the starting structure.", "Another structure of this formula, one from Alexandria in space group C2/m, lies 3 meV per atom above the crystal, which counts as a tie, and has nearly the same volume.", "No lower state came from starting with parallel spins."]}, "run_times": {"relaxation_and_ground_state": ["The learned potential PET-MAD, first guess at the structure, which DFT may not use (9 atoms): 15 s on 4 vCPUs (AMD EPYC).", "r²SCAN single point, 6 runs (9 atoms): from 8 s (192 k-points, light settings) to 19 s (576 k-points) on 4 vCPUs (AMD EPYC), summing to 76 s.", "r²SCAN relaxation, 3 runs (9 atoms): from 10 s (324 k-points, 5 steps) to 13 s (576 k-points, 4 steps) on 16 vCPUs (AMD EPYC), summing to 36 s.", "r²SCAN relaxation, 2 runs (9 atoms): 16 s (135 k-points, 7 steps) and 18 s (96 k-points, 10 steps) on 4 vCPUs (AMD EPYC).", "r²SCAN single point with band energies (9 atoms, 320 k-points, bands at 259 k-points): 9 s on 16 vCPUs (AMD EPYC).", "Together these used 20 vCPU-minutes."]}}